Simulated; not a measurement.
{"formula": "La3GeSe6", "space_group": "Cmc2_1", "property": "relaxed structure and formation energy", "method": {"name": "r²SCAN+rVV10", "program": "dft"}, "notes": ["A learned potential took the relaxation's first steps, and DFT finished it. No distortion of lower symmetry was looked for, except any that an order of spins or orbitals brings, so the crystal may be unstable against one.", "The hull is built from a list of measured and predicted phases of these elements, in the same method. Most of those were relaxed by a learned potential and then loosely by DFT, which in a few left the potential's cell as it was.", "The states at the Fermi level are averaged over about 0.1 eV.", "A label such as La1 counts that element's sites, in the structure's order.", "The formation energy is relative to double hcp La, diamond Ge and trigonal Se.", "Our list of phases has no other structure of this formula, so none was compared."], "values": {"formation_energy_eV_per_atom": -1.765, "energy_above_hull_meV_per_atom": 91, "cohesive_energy_eV_per_atom": 5.06, "band_gap_eV": 0.0, "states_at_fermi_level_per_eV_per_atom": 0.38, "unenhanced_sommerfeld_coefficient_mJ_per_K2_per_mol_of_atoms": 0.89, "density_g_per_cm3": 5.4, "volume_Å3_per_atom": 29.62, "magnetic_order": "none", "dimensions_of_bonding": 3, "is_polar": true, "nearest_neighbours_Å": {"Ge–Se": 2.46, "La–Se": 2.92}, "neighbours": {"La1 and La2": "7 Se at 2.92 to 3.20 Å", "Ge": "4 Se (2 at 2.46, 1 at 2.54 and 1 at 2.58 Å) [GeSe₄ tetrahedron, angles 99 to 121°]", "Se1 and Se4": "1 Ge at 2.46 to 2.58 Å and 3 La at 3.04 to 3.20 Å", "Se2": "1 Ge at 2.54 Å and 4 La (2 at 3.19 and 2 at 3.20 Å)", "Se3": "4 La at 2.92 to 3.02 Å"}, "shortest_distances_of_other_pairs_Å": {"La–Ge": 3.93}, "lowest_mixture_of_other_formulas": [{"formula": "La6Ge3Se14", "space_group": "P3", "share_of_atoms": 0.69, "formation_energy_eV_per_atom": -1.666, "structure_is_by_analogy": true}, {"formula": "La2Se3", "space_group": "Pnma", "share_of_atoms": 0.3, "formation_energy_eV_per_atom": -2.356, "structure_is_by_analogy": true}, {"formula": "Ge", "share_of_atoms": 0.01}], "energy_above_that_mixture_meV_per_atom": 91}, "structure": {"cell": {"a": 11.579, "b": 14.401, "c": 7.105}, "sites": [["La", "4a", 0, 0.1018, 0], ["La", "8b", 0.1846, 0.4007, 0.0811], ["Ge", "4a", 0, 0.3032, 0.6268], ["Se", "4a", 0, 0.2812, 0.2663], ["Se", "4a", 0, 0.4638, 0.773], ["Se", "8b", 0.1608, 0.027, 0.2908], ["Se", "8b", 0.1667, 0.2376, 0.7959]], "relaxed_in": "r²SCAN+rVV10", "before_relaxation": {"source": "a calculated one from the Alexandria database", "space_group": "Cmc2_1", "cell": {"a": 11.644, "b": 14.551, "c": 7.167}, "sites": [["La", "4a", 0, 0.1023, 0], ["La", "8b", 0.1853, 0.4006, 0.0766], ["Ge", "4a", 0, 0.3038, 0.6252], ["Se", "4a", 0, 0.2828, 0.2599], ["Se", "4a", 0, 0.4648, 0.7718], ["Se", "8b", 0.1604, 0.0247, 0.2889], ["Se", "8b", 0.1673, 0.2371, 0.7962]]}}, "notes_on_the_results": {"notes": ["Through its 7 Se, La1 shares edges with 8 La and 1 Ge, and corners with 2 La and 1 Ge. Through its 7 Se, La2 shares a face with 1 La, edges with 5 La and 1 Ge, and corners with 5 La and 3 Ge. Through its 4 Se, Ge shares edges with 3 La, and corners with 7 La.", "No lower state came from starting with parallel or opposed spins."], "on_the_method": {"known_error": "On compounds with a large volume per atom in our tests, it missed measured formation enthalpies by 0.06 eV per atom and volumes by 1.7% on average. Its competing phases and elements may have used any of our builds. Put on one zero, their energies agreed within 0.13 meV per atom in nine of ten, but about one magnetic run in fifty ended in another state."}}, "run_times": {"relaxation_and_ground_state": ["The learned potential PET-MAD, first guess at the structure, which DFT may not use (20 atoms): 14 s on 4 vCPUs (AMD EPYC).", "r²SCAN+rVV10 single point (20 atoms, 16 k-points, spin-polarised): 42 s on 4 vCPUs (Intel Xeon).", "r²SCAN+rVV10 single point, 12 runs: from 9 s (20 atoms, 54 k-points, light settings) to 3.1 min (40 atoms, 36 k-points, spin-polarised, light settings) on 16 vCPUs, summing to 9.6 min.", "r²SCAN+rVV10 relaxation (20 atoms, 64 k-points, 6 steps): 46 s on 16 vCPUs (Intel Xeon).", "r²SCAN+rVV10 single point with band energies (20 atoms, 90 k-points, bands at 91 k-points): 85 s on 16 vCPUs (Intel Xeon).", "Together these used 3.2 vCPU-hours."]}}